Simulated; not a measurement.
{"formula": "C7H14ClN10O6Sm", "space_group": "P-1", "property": "band gap under pressure", "method": {"name": "r²SCAN+rVV10, from cells of slightly less and more volume with the shape and atoms relaxed, at 0 K", "program": "our DFT code", "known_error": "In our tests of r²SCAN on nine mostly stiff crystals without moments, the gap's dE/d ln V was on average 1.0 eV from the measured one and its dE/dP 7 meV per GPa, though a soft crystal's error per GPa can be many times that; none of those tests used our PAW files with 4f in the core."}, "notes": ["Its molecules, chains or layers are only weakly bound to one another, so the modulus, and any slope per GPa, is rough.", "With 4f held in the core, the band edges are those of the other electrons, and the real crystal may have a 4f level between them.", "The remaining notes are on the crystal's structure and ground state.", "Sm is calculated as trivalent, with its 4f electrons held in the core, so their moment and levels are left out. Its PAW file is pslibrary's, regenerated with an added f projector that was set by agreement with VASP.", "Sm's empty 4f level may really lie below the conduction band, and narrow the gap.", "The gap in r²SCAN+rVV10 is usually too narrow, unless a real 4f level lies inside it."], "values": {"gap_slope_with_pressure_meV_per_GPa": -80.6, "gap_slope_with_log_volume_eV": 1.95, "least_direct_gap_slope_with_log_volume_eV": 1.95, "hydrostatic_bulk_modulus_GPa": 24.2}, "structure": {"cell": {"a": 8.777, "b": 9.827, "c": 9.984, "alpha": 65.16, "beta": 85.29, "gamma": 71.36}, "sites": [["Sm", "2i", 0.1095, 0.1759, 0.0605], ["C", "2i", 0.0866, 0.548, 0.7975], ["C", "2i", 0.1238, 0.0405, 0.7784], ["C", "2i", 0.1744, 0.6359, 0.6682], ["C", "2i", 0.2413, 0.102, 0.6672], ["C", "2i", 0.3009, 0.5893, 0.0327], ["C", "2i", 0.3293, 0.4419, 0.5627], ["C", "2i", 0.3705, 0.912, 0.5499], ["O", "2i", -0.009, 0.6284, 0.8571], ["O", "2i", 0.0725, 0.9379, 0.7722], ["O", "2i", 0.0869, 0.0994, 0.871], ["O", "2i", 0.1212, 0.4022, 0.837], ["O", "2i", 0.1626, 0.691, 0.0686], ["O", "2i", 0.2694, 0.8989, 0.1341], ["N", "2i", 0.1183, 0.6369, 0.4332], ["N", "2i", 0.1852, 0.1342, 0.4193], ["N", "2i", 0.1825, 0.5523, 0.362], ["N", "2i", 0.21, 0.5701, 0.5605], ["N", "2i", 0.2357, 0.054, 0.3419], ["N", "2i", 0.2687, 0.0473, 0.5516], ["N", "2i", 0.3126, 0.4303, 0.4367], ["N", "2i", 0.3511, 0.915, 0.4173], ["N", "2i", 0.4467, 0.3493, 0.6699], ["N", "2i", 0.4692, 0.794, 0.6635], ["H", "2i", 0.1031, 0.7595, 0.6126], ["H", "2i", 0.1503, 0.6346, 0.1772], ["H", "2i", 0.1918, 0.2301, 0.6152], ["H", "2i", 0.217, 0.8375, 0.1092], ["H", "2i", 0.2883, 0.6289, 0.7122], ["H", "2i", 0.2772, 0.4833, 0.0417], ["H", "2i", 0.3561, 0.0694, 0.7261], ["H", "2i", 0.3282, 0.6556, 0.9201], ["H", "2i", 0.3678, 0.8917, 0.0803], ["H", "2i", 0.4041, 0.556, 0.1072], ["H", "2i", 0.4166, 0.3292, 0.7754], ["H", "2i", 0.4435, 0.2881, 0.3629], ["H", "2i", 0.4976, 0.8161, 0.7475], ["H", "2i", 0.473, 0.7451, 0.3435], ["Cl", "2i", 0.4301, 0.1756, 0.0434]], "relaxed_in": "r²SCAN+rVV10", "starting_structure": "a measured one from the Crystallography Open Database"}, "ground_state": {"method": "r²SCAN+rVV10", "program": "our DFT code", "energy_above_hull_meV_per_atom": 209, "band_gap_eV": 4.24, "magnetic_order_without_4f_moments": "none"}, "notes_on_the_results": {"notes": ["With 2% less and more volume (steps of 0.02 in ln V), and the shape and atoms relaxed, the pressure changes by +0.50 and −0.46 GPa, which is a bulk modulus of 24.2 GPa. Each 1% of volume changes a by 0.26%, b by 0.69% and c by 0.21%, and the angles too.", "The r²SCAN+rVV10 gap changes by −38 meV when squeezed and by +40 meV when stretched, so dE/d ln V is 1.95 eV and dE/dP is −80.6 meV per GPa.", "The least direct gap changes by −39 meV when squeezed and by +40 meV when stretched, so its dE/d ln V is 1.95 eV and its dE/dP is −80.8 meV per GPa."]}, "run_times": {"this_property": ["Our DFT code, r²SCAN+rVV10 relaxation in a fixed cell, 11 runs (78 atoms, 60 k-points): from 50 s (1 step) to 6.5 min (11 steps) on 16 vCPUs, summing to 40 min.", "Our DFT code, r²SCAN+rVV10 single point with band energies, 3 runs (78 atoms, 18 k-points, bands at 65 k-points): 36 to 98 s each on 16 vCPUs (Intel Xeon), summing to 3.1 min.", "Together these used 11 vCPU-hours."]}}